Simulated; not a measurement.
{"formula": "In4AsP3", "space_group": "P-43m", "property": "Pockels effect", "method": {"name": "r²SCAN perturbation theory for χ⁽²⁾, the Raman tensors and the Born charges, and r²SCAN+rVV10 finite displacements for the vibrations at Γ, in a clamped cell at 0 K and at low optical frequency", "program": "The DFT code, with our own scripts for combining those by Veithen, Gonze and Ghosez's formula", "known_error": "In our tests on three crystals whose gaps in r²SCAN are under 1.5 eV, CdSe's r was 0.9 times the measured one, GaAs's 1.4 times, and CuCl's had the wrong sign."}, "notes": ["r is in Voigt's notation, with x, y and z along a, b and c. Symmetry gives the entries that aren't listed, and all change sign in the inverted crystal.", "Each largest value is over all polarisations of the light and directions of the field. The field's sense, which isn't given, is the one that makes r positive, and its parts' signs follow that.", "A field E changes the refractive index n by −n³rE/2.", "A direction in square brackets is a lattice vector's."], "caution": "The crystal's structure or ground state is in some doubt; see the notes after the results.", "structure": {"cell": {"a": 5.934}, "sites": [["In", "4e", 0.2539, 0.2539, 0.2539], ["As", "1a", 0, 0, 0], ["P", "3c", 0, 0.5, 0.5]], "relaxed_in": "r²SCAN+rVV10", "starting_structure": "an ordered model of a disordered alloy, made by putting other elements into a structure from the Materials Project or the Crystallography Open Database and relaxing it with the learned potential PET-OMat"}, "values": {"largest_r_pm_per_V": 3.06, "largest_n3r_pm_per_V": 100, "largest_n3r_over_the_permittivity_along_the_field_pm_per_V": 7.64, "of_the_largest_r": {"light_polarised": "along [111]", "field": "along [111]", "electrons_part_pm_per_V": 4.22, "ions_part_pm_per_V": -1.16, "clamped_permittivity_along_the_field": 13.1, "vibrations_that_give_most": [{"frequency_cm-1": 301, "part_pm_per_V": -0.79, "kinetic_energy": "82% on P and 17% on In"}, {"frequency_cm-1": 222, "part_pm_per_V": -0.37, "kinetic_energy": "72% on As and 27% on In"}]}, "r_pm_per_V": {"r41": 2.65}, "electrons_parts_pm_per_V": {"r41": 3.65}, "ions_parts_pm_per_V": {"r41": -1.0}, "refractive_index": 3.202}, "ground_state": {"method": "r²SCAN+rVV10", "program": "dft", "energy_above_hull_meV_per_atom": 4, "magnetic_order": "none"}, "notes_on_the_results": {"notes": ["The electrons' response keeps r²SCAN's own gap, which is about 0.8 eV on its k-mesh, though a mesh can miss the band edges. The cell is clamped, as above its acoustic resonances, so the part that a piezoelectric strain adds is left out.", "The product n³r is largest for about the same light and field as r.", "The ratio of n³r to the clamped permittivity along the field is largest for about the same light and field as r.", "The remaining notes are on the crystal's structure and ground state.", "At its size, the gap in r²SCAN+rVV10 is typically 20 to 40% too narrow, by our tests, and can be under half the real one."]}, "run_times": {"this_property": ["r²SCAN DFPT Raman tensors and χ⁽²⁾ with their ground state (8 atoms, 4×4×4 k-mesh, 9×9×9 k-mesh for the density and further k-points of its own for the field's response): 2.4 min on 16 vCPUs (AMD EPYC).", "r²SCAN+rVV10 finite-difference Γ-point phonons with their ground state (8 atoms, 108 k-points): 24 s on 16 vCPUs (AMD EPYC).", "r²SCAN DFPT permittivity and Born charges with their ground state (8 atoms, 108 k-points, 108-point k-mesh for the density and further k-points of its own for the field's response): 52 s on 4 vCPUs (AMD EPYC).", "Together these used 49 vCPU-minutes."]}}